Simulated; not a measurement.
{"formula": "MnNiAs", "space_group": "P-62m", "property": "altermagnetism and spin splitting", "method": {"name": "r²SCAN", "program": "dft", "known_error": "Its classing of a given order agreed with a second analysis for all 137 antiferromagnets in our tests, so it is as sure as the calculated order and structure."}, "notes": ["These values belong to the calculated collinear order, which may well not be the real one, and another order would have others.", "The remaining notes are on the crystal's structure and ground state.", "A real form can lie above another if it is made at high pressure or temperature. DFT can also misrank two forms, as r²SCAN puts rutile above anatase, and hcp Co above bcc.", "r²SCAN can give a metal moments that are too large, or that the real one lacks, and can choose the wrong order.", "r²SCAN's large moments on Mn made several metals' volumes over 5% too large in our tests."], "caution": "The crystal's structure or ground state is in some doubt; see the notes after the results.", "structure": {"cell": {"a": 6.156, "c": 3.751}, "sites": [["Mn", "3f", 0.4139, 0, 0], ["Ni", "3g", 0.7525, 0, 0.5], ["As", "1a", 0, 0, 0], ["As", "2d", "1/3", "2/3", 0.5]], "relaxed_in": "r²SCAN", "starting_structure": "a calculated one from the Materials Project"}, "values": {"is_altermagnet": false, "largest_spin_moment_within_a_sphere_μB": 3.79}, "ground_state": {"method": "r²SCAN", "program": "dft", "energy_above_hull_meV_per_atom": 18, "magnetic_order": "antiferromagnetic"}, "notes_on_the_results": {"notes": ["In the calculated order, spins are opposed in 2/3 of the Mn–Mn pairs at 3.21 Å and in none at 3.75 Å. The real crystal's pattern can be another.", "It isn't an altermagnet, since a translation takes one spin's atoms to the other's, which makes the two spins' bands the same at every k-point. None of the orders that were searched is one.", "The remaining notes are on the crystal's structure and ground state.", "The crystal lies 18 meV per atom above another structure of this formula, one built by analogy with a form of MnNiSb, in space group F-43m.", "A non-collinear magnetic order, of which none was calculated, is likely to be lower.", "In its magnetic order, a distortion shifts atoms by up to 0.01 Å, which is averaged out in the structure that is given."]}}